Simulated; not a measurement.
{"formula": "Hf4Co2AsP", "space_group": "Pm", "property": "plasma frequency and Fermi velocity", "method": {"name": "r²SCAN", "program": "The DFT code and BoltzTraP2 26.3.1", "known_error": "In our tests on 28 metals, its plasma frequencies missed the measured ones by 13% in the median and were mostly too high, most of all in the magnets Fe and FeSn, at 1.7 and 2.6 times the measured."}, "notes": ["BoltzTraP2 interpolated the bands from 429 irreducible k-points. The sums over the Fermi surface are at 300 K, without spin–orbit coupling. The plasma frequency is Drude's, unscreened. All electrons are taken to have one mean free path λ, which isn't calculated. Correlations that make electrons heavier are left out.", "The remaining notes are on the crystal's structure and ground state.", "r²SCAN puts the magnetic metals Cr, Fe and Co too low in energy beside many of their compounds, so one that has been made can seem unstable, most of all where that element is among its competing phases."], "values": {"plasma_frequency_eV": 3.43, "rms_fermi_velocity_1e5_m_per_s": 3.61, "resistivity_times_mean_free_path_1e-16_ohm_m2": 16.2, "lowest_plasma_frequency_eV": 2.65, "highest_plasma_frequency_eV": 3.86, "resistivity_times_mean_free_path_along_best_axis_1e-16_ohm_m2": 13.5, "resistivity_times_mean_free_path_along_worst_axis_1e-16_ohm_m2": 24.4}, "structure": {"cell": {"a": 5.214, "b": 3.609, "c": 7.436, "beta": 109.07}, "sites": [["Hf", "1a", 0, 0, 0], ["Hf", "1a", 0.4716, 0, 0.486], ["Hf", "1b", 0.0773, 0.5, 0.6556], ["Hf", "1b", 0.534, 0.5, 0.1209], ["Co", "1a", 0.4139, 0, 0.8519], ["Co", "1b", 0.1444, 0.5, 0.272], ["As", "1a", 0.9032, 0, 0.3558], ["P", "1b", 0.637, 0.5, 0.7756]], "relaxed_in": "r²SCAN", "starting_structure": "a calculated one from the Open Quantum Materials Database"}, "ground_state": {"method": "r²SCAN", "program": "dft", "energy_above_hull_meV_per_atom": 47, "magnetic_order": "none"}, "notes_on_the_results": {"notes": ["The plasma frequency is 3.86 eV at 12° from [101], 3.67 along b and 2.65 at 9° from [10−1], with a root mean square of 3.43. On their own k-mesh, these sums have 0.57 states per eV and atom at the Fermi level.", "The resistivity times λ is 13.5 × 10⁻¹⁶ Ω m² along b, 14.2 at 23° from [101] and 24.4 at 2° from [10−1], with a harmonic mean of 16.2."]}, "run_times": {"this_property": ["r²SCAN single point with band energies, 3 runs (8 atoms, 336 k-points): from 16 s (bands at 162 k-points) to 36 s (bands at 429 k-points) on 16 vCPUs (AMD EPYC), summing to 76 s.", "BoltzTraP2, band interpolation and Boltzmann transport, 2 runs (8 atoms, 5 bands): 3 s (162 irreducible k-points) and 3 s (429 irreducible k-points) on 4 vCPUs (Intel Xeon).", "Together these used 21 vCPU-minutes."]}}